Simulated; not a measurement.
{"formula": "Sr2AlH7", "space_group": "C2/c", "property": "band gap", "method": {"name": "HSE06, without phonons or spin–orbit coupling, but for the values that name the coupling", "program": "dft", "known_error": "In our tests on crystals other than halides to which it gave 4 to 6 eV, HSE06 missed 14 measured band gaps by 0.4 eV on average, nearly always too narrow, and 28 edges of absorption by as much, either way."}, "notes": ["HSE06's band edges were sought on its k-mesh, at points where the ground state's bands lie at or near their edges, and where its own levels pointed to a narrower gap. So a place that symmetry doesn't fix is usually taken from those bands, and is only rough.", "Coordinates of k are in the reciprocal axes of the conventional cell."], "values": {"band_gap_eV": 4.1, "gap_type": "indirect", "valence_top_at": "near k = (0.22, 0, −0.46)", "conduction_bottom_at": "near k = (0, 0.57, 0.04)", "least_direct_gap_eV": 4.37, "least_direct_gap_at": "near k = (0, 0.5, 0)", "band_gap_with_spin_orbit_eV": 4.09}, "structure": {"cell": {"a": 13.544, "b": 9.74, "c": 7.99, "beta": 115.17}, "sites": [["Sr", "8f", 0.0939, 0.1701, 0.0214], ["Sr", "8f", 0.1388, 0.4285, 0.4769], ["Al", "8f", 0.1723, 0.1477, 0.6928], ["H", "8f", 0.0587, 0.399, 0.1274], ["H", "8f", 0.0744, 0.0413, 0.7059], ["H", "8f", 0.0893, 0.1709, 0.4596], ["H", "8f", 0.0967, 0.2882, 0.7269], ["H", "8f", 0.2339, 0.2426, 0.3305], ["H", "8f", 0.2391, 0.0045, 0.6671], ["H", "8f", 0.2489, 0.3581, 0.0736]], "relaxed_in": "r²SCAN", "starting_structure": "a calculated one from the Materials Project"}, "ground_state": {"method": "r²SCAN", "program": "dft", "energy_above_hull_meV_per_atom": 0, "band_gap_eV": 3.59, "magnetic_order": "none"}, "notes_on_the_results": {"notes": ["The gap with spin–orbit coupling is HSE06's, less the 0.01 eV that the coupling takes from the gap in r²SCAN on this structure."]}, "run_times": {"this_property": ["HSE06 single point with band energies (40 atoms, 12 k-points, bands at 7 k-points): 24 s on 16 vCPUs (Intel Xeon).", "r²SCAN+SOC single point with band energies (40 atoms, 24 k-points, with a search for the band edges over many further k-points): 29 s on 16 vCPUs (Intel Xeon).", "Together these used 14 vCPU-minutes.", "Of these, the runs added for a study of the band edges with spin–orbit coupling (methods run: r²SCAN+SOC) used 7.7 vCPU-minutes.", "A calculation may also rest on runs that weren't added for it."]}}